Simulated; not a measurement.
{"subject": "Segregation of Cu as an interstitial, at charge +1, to the Σ19 (331)[1-10] symmetric tilt boundary of Si (diamond)", "series": ["Guests as interstitials at the Σ19 (331)[1-10] symmetric tilt boundary of Si (diamond), in which the guest or its charge changes", "Cu as an interstitial, at charge +1, at the grain boundaries of Si (diamond), in which the boundary changes"], "method": "Plane-wave PAW r²SCAN, at a cutoff of 450 eV, with no spin–orbit coupling, zero-point energy or entropy. The periodic cell has 156 sites and one guest for every 0.97 nm² of the boundary, 10.2 Å from its images. Its size is fixed, and its second boundary is 16.3 Å away. The learned potential PET-MAD proposed forms at the boundary from 90 starts, and another from 180 more. r²SCAN relaxed 27 of those forms, mostly the likeliest to be lowest, and then 9 distortions of its lowest. The perfect crystal, in a cell of 216 sites, was searched likewise. Throughout, the perfect crystal included, the guest is an added atom. It may prefer another sort of site, which isn't compared here. A guest beside a vacancy wasn't tried, and a large one may lie lower there. Relaxations ran to 0.015 eV/Å, looser than the program's default, on 5 k-points with a Gaussian smearing of 0.01 eV. Each energy is a single point, with a search for lower electronic states, extrapolated to no smearing. The other cells' meshes are about as dense. The other methods are such single points on r²SCAN's lowest structures, scaled to their own volume of Si: HSE06 (360 eV, lengths × 0.999), DD-PBE0 (360 eV, lengths × 1.0024) and PBEsol (360 eV, lengths × 0.9978). DD-PBE0 is the dielectric-dependent hybrid, with 8.5% of exact exchange, from r²SCAN's ε∞ of the crystal. The hybrids' search is the program's lighter one, without its test of stability. The cell's charge is fixed, on a uniform background. No energy or level is corrected for its images, whose effect only partly cancels between sites, and the boundary has no space charge of its own. Levels are one-electron energies, averaged over the k-points and counted from the perfect crystal's valence edge in the same method. Up to four near the gap are listed, if they lie in it or have a fifth of their weight near the guest. Neighbours are an element's atoms up to 1.25 times as far as its nearest. A Bader charge is left out where the program warned that the basins are ill-defined. A segregation energy is a form's energy less that of the guest's lowest form in the perfect crystal, so a negative one means that the boundary binds it. For that, the perfect crystal's form was copied to places in the middle of a grain of the same cell and relaxed there, and their mean is the zero. The other methods take one copy, and are corrected by how far that lies from the mean in r²SCAN. Whether the guest would dissolve or precipitate isn't tested.", "known_errors": "In our tests on 11 cases in semiconductors, twice the area moved the lowest segregation energy by 0.02 eV on average (5% of the mean size, and at most 0.15 eV). Harder searches on other potentials found a form over 0.05 eV lower, in the bulk or at the boundary, in none of 20 random cases.", "lab_check": "Too few measurements could be compared to pass or fail our segregation energies in semiconductors. The mean error of r²SCAN was 0.62 eV for 3 enthalpies in polycrystalline Si (52% of their size, with all of ours too weakly bound). The median of three of our higher-energy boundaries stood for a polycrystal.", "clean_boundary": {"method": "r²SCAN", "crystal": "diamond", "sigma": 19, "disorientation_deg": 26.53, "energy_J_m2": 0.342, "excess_volume_A": 0.04, "work_of_separation_J_m2": 3.09, "roomiest_hole_radius_A": 2.69, "roomiest_hole_radius_in_the_bulk_A": 2.36, "repeat_in_coincidence_cells": 1, "found_by": "A search of 798 trials on interatomic potentials, ranked by the learned PET-MAD, varied the grains' slide, the boundary's number of atoms and its repeat, at the crystal's composition. r²SCAN relaxed the lowest candidates, and this is the lowest of those that ended soundly, or the simplest that ties with it."}, "gap_of_the_perfect_crystal_eV": {"r²SCAN": 0.77, "HSE06": 1.14, "DD-PBE0": 0.99, "PBEsol": 0.47}, "in_the_perfect_crystal": [{"form": "interstitial", "r²SCAN": {"nearest_site_of_the_clean_cell_A": 2.36, "guest_to_neighbours_A": {"Si": [2.43, 2.43, 2.43, 2.43, 2.74, 2.74, 2.74, 2.74, 2.74, 2.74]}, "guest_Voronoi_volume_A3": 15.2, "largest_move_of_the_host_A": 0.07, "guest_Bader_charge_e": 0.21, "levels": [{"eV": 0.75, "filling": 0.0, "share_on_the_guest": 0.09, "share_within_3.2_A": 0.26}]}}], "in_a_grains_middle": [{"form": "interstitial", "r²SCAN": {"nearest_site_of_the_clean_cell_A": 2.27, "guest_to_neighbours_A": {"Si": [2.38, 2.42, 2.43, 2.44, 2.67, 2.69, 2.7, 2.75, 2.85, 2.85]}, "guest_Voronoi_volume_A3": 15.2, "largest_move_of_the_host_A": 0.11, "guest_Bader_charge_e": 0.19, "levels": [{"eV": 0.63, "filling": 0.0, "share_on_the_guest": 0.1, "share_within_3.2_A": 0.34}], "copies_from_their_mean_eV": [-0.03, -0.03, 0.01, 0.01, 0.02, 0.02]}, "HSE06": {"levels": [{"eV": 1.02, "filling": 0.0, "share_on_the_guest": 0.09, "share_within_3.2_A": 0.31}]}}], "at_the_boundary": [{"form": "interstitial, on the plane", "such_places_per_nm2": 6.19, "r²SCAN": {"nearest_site_of_the_clean_cell_A": 2.41, "guest_to_neighbours_A": {"Si": [2.46, 2.47, 2.48, 2.75, 2.76, 2.79, 2.8]}, "guest_Voronoi_volume_A3": 19.9, "largest_move_of_the_host_A": 0.07, "guest_Bader_charge_e": 0.2, "levels": [{"eV": 0.53, "filling": 0.0, "share_on_the_guest": 0.13, "share_within_3.2_A": 0.37}], "segregation_energy_eV": -0.22}, "HSE06": {"levels": [{"eV": 0.92, "filling": 0.0, "share_on_the_guest": 0.12, "share_within_3.2_A": 0.35}]}}, {"form": "interstitial, 1.7 Å from the plane", "such_places_per_nm2": 6.19, "r²SCAN": {"nearest_site_of_the_clean_cell_A": 2.29, "guest_to_neighbours_A": {"Si": [2.4, 2.44, 2.45, 2.45, 2.58, 2.58, 2.62, 2.74, 2.89, 2.89]}, "guest_Voronoi_volume_A3": 14.8, "largest_move_of_the_host_A": 0.11, "levels": [{"eV": 0.63, "filling": 0.0, "share_on_the_guest": 0.09, "share_within_3.2_A": 0.34}], "segregation_energy_eV": -0.19}}, {"form": "interstitial, 3.4 Å from the plane", "such_places_per_nm2": 6.19, "r²SCAN": {"nearest_site_of_the_clean_cell_A": 2.31, "guest_to_neighbours_A": {"Si": [2.4, 2.4, 2.45, 2.46, 2.61, 2.61, 2.63, 2.74, 2.74, 2.97]}, "guest_Voronoi_volume_A3": 14.9, "largest_move_of_the_host_A": 0.09, "guest_Bader_charge_e": 0.17, "levels": [{"eV": 0.69, "filling": 0.0, "share_on_the_guest": 0.08, "share_within_3.2_A": 0.31}], "segregation_energy_eV": -0.14}}, {"form": "interstitial, 2.2 Å from the plane", "such_places_per_nm2": 6.19, "r²SCAN": {"nearest_site_of_the_clean_cell_A": 2.21, "guest_to_neighbours_A": {"Si": [2.35, 2.43, 2.44, 2.46, 2.58, 2.58, 2.63, 2.74]}, "guest_Voronoi_volume_A3": 15.1, "largest_move_of_the_host_A": 0.14, "guest_Bader_charge_e": 0.15, "levels": [{"eV": 0.66, "filling": 0.0, "share_on_the_guest": 0.09, "share_within_3.2_A": 0.34}, {"eV": 0.91, "filling": 0.0, "share_on_the_guest": 0.03, "share_within_3.2_A": 0.22}], "segregation_energy_eV": -0.09}}, {"form": "interstitial, 1.6 Å from the plane", "such_places_per_nm2": 6.19, "r²SCAN": {"nearest_site_of_the_clean_cell_A": 2.19, "guest_to_neighbours_A": {"Si": [2.32, 2.32, 2.32, 2.4, 2.4, 2.41]}, "guest_Voronoi_volume_A3": 17.6, "largest_move_of_the_host_A": 0.13, "levels": [{"eV": 0.64, "filling": 0.0, "share_on_the_guest": 0.1, "share_within_3.2_A": 0.26}], "segregation_energy_eV": -0.07}}, {"form": "interstitial, 0.9 Å from the plane", "such_places_per_nm2": 6.19, "r²SCAN": {"nearest_site_of_the_clean_cell_A": 2.21, "guest_to_neighbours_A": {"Si": [2.35, 2.37, 2.37, 2.41, 2.41, 2.48]}, "guest_Voronoi_volume_A3": 17.8, "largest_move_of_the_host_A": 0.14, "guest_Bader_charge_e": 0.04, "levels": [{"eV": 0.58, "filling": 0.0, "share_on_the_guest": 0.13, "share_within_3.2_A": 0.33}], "segregation_energy_eV": -0.05}}], "lowest_form": {"segregation_energy_eV": {"r²SCAN": -0.22, "HSE06": -0.29, "DD-PBE0": -0.24, "PBEsol": -0.15}, "agreement": "The methods agree on the sign. In r²SCAN, HSE06, DD-PBE0 and PBEsol the boundary binds the guest. They span 0.14 eV, or 48% of the largest."}, "structure": {"about": "The lowest form at the boundary, relaxed in r²SCAN, in Å, from the guest outwards. The boundary is normal to z.", "cell": [[5.774, 8.39, 0.0], [-5.774, 8.39, 0.0], [0.0, 0.0, 32.549]], "atoms": "Cu 0.00 0.00 0.00; Si -0.78 1.99 -1.21; Si -0.77 1.98 1.26; Si 1.10 -2.22 0.03; Si -0.81 0.09 -2.62; Si 1.12 -1.20 -2.22; Si -0.81 0.09 2.67; Si 1.12 -1.20 2.27; Si -2.72 -2.19 0.03; Si -0.82 -3.56 0.03; Si -2.73 -1.21 -2.19; Si -2.73 -1.21 2.24; Si 3.05 1.94 -1.16; Si 3.05 1.94 1.21; Si 1.16 3.25 -1.64; Si 1.16 3.25 1.69; Si 3.06 0.09 -2.59; Si 3.06 0.09 2.64; Si -2.75 3.23 -1.62; Si -2.75 3.23 1.67; Si 3.08 -3.52 0.03; Si 1.13 4.86 0.03; Si 1.12 -2.92 -3.89; Si -0.80 1.01 -4.83; Si 1.12 -2.92 3.95; Si -0.80 1.01 4.88; Si -4.65 0.09 -2.59; Si -4.65 0.09 2.64; Si -0.80 -5.17 -1.64; Si -0.80 -5.17 1.69; Si -2.72 -2.89 -3.90; Si -2.72 -2.90 3.95; Si 1.13 4.16 -3.74; Si -0.81 -4.25 -3.73; Si 1.13 4.16 3.79; Si -0.81 -4.25 3.78; Si 3.05 0.99 -4.80; Si 1.13 2.32 -5.18; Si 3.05 0.99 4.85; Si 1.13 2.32 5.23; Si -2.71 4.15 -3.73; Si -2.71 4.14 3.78; Si -0.79 6.21 0.03; Si -2.73 2.32 -5.18; Si -2.73 2.32 5.23; Si 1.13 -2.03 -6.09; Si -0.80 -0.72 -6.44; Si 1.13 -2.03 6.14; Si -0.80 -0.72 6.48; Si 1.11 -6.45 -1.16; Si 1.12 -6.45 1.21; Si -4.65 0.99 -4.80; Si -0.80 5.49 -3.89; Si -4.65 0.99 4.85; Si -0.80 5.49 3.94; Si -2.72 -2.03 -6.09; Si -2.72 -2.03 6.14; Si 3.05 -0.72 -6.43; Si 3.05 -0.72 6.48; Si -0.80 7.18 -2.19; Si -0.80 7.18 2.24; Si -4.65 -0.72 -6.43; Si -4.65 -0.72 6.48; Si -0.80 -6.08 -5.18; Si -0.80 -6.08 5.23; Si 1.13 3.22 -7.34; Si 1.13 3.22 7.39; Si -2.72 3.22 -7.34; Si -2.72 3.22 7.39; Si 1.12 -3.84 -7.62; Si 1.13 -3.85 7.67; Si -0.80 0.16 -8.63; Si -0.80 0.15 8.68; Si -0.80 6.36 -6.09; Si -0.80 6.36 6.14; Si -0.80 4.55 -7.62; Si -0.80 4.55 7.67; Si -2.72 -3.84 -7.62; Si -2.72 -3.84 7.67; Si -0.80 -5.18 -7.34; Si -0.80 -5.18 7.39; Si 1.13 1.49 -8.91; Si 3.05 0.16 -8.63; Si 1.13 1.49 8.96; Si 3.05 0.15 8.68; Si -2.72 1.49 -8.91; Si -2.72 1.49 8.96; Si -4.65 0.16 -8.63; Si -4.65 0.15 8.68; Si 1.13 -2.97 -9.82; Si -0.80 -1.66 -10.16; Si 1.13 -2.97 9.87; Si -0.80 -1.66 10.21; Si -2.72 -2.97 -9.82; Si -2.72 -2.97 9.87; Si 3.05 -1.66 -10.16; Si 3.05 -1.66 10.21; Si -0.80 5.42 -9.82; Si -0.80 5.42 9.87; Si -0.80 -6.90 -8.91; Si -0.80 -6.90 8.96; Si 1.13 2.39 -11.07; Si 1.13 2.39 11.12; Si -2.72 2.39 -11.07; Si -2.72 2.39 11.12; Si -0.80 3.71 -11.44; Si -0.80 3.71 11.49; Si 1.13 6.73 -10.16; Si 1.13 6.73 10.21; Si -0.80 -0.79 -12.35; Si 3.05 3.71 -11.44; Si 1.13 -4.69 -11.44; Si -0.80 -0.79 12.40; Si 3.05 3.71 11.49; Si 1.13 -4.69 11.49; Si 1.13 0.55 -12.51; Si 1.13 0.55 12.56; Si -0.80 -6.00 -11.07; Si -0.80 -6.00 11.12; Si 3.05 -0.79 -12.35; Si 3.05 -0.79 12.40; Si -2.72 0.55 -12.50; Si -2.72 0.55 12.55; Si -4.65 -0.79 -12.35; Si -4.65 -0.79 12.40; Si 4.98 0.55 -12.50; Si 4.98 0.55 12.55; Si 1.13 -3.77 -13.65; Si 1.13 -3.78 13.70; Si -0.80 -2.48 -14.05; Si -0.80 -2.48 14.10; Si -2.72 -3.77 -13.66; Si -0.80 4.62 -13.65; Si -2.72 -3.77 13.70; Si -0.80 4.62 13.70; Si 3.05 -2.48 -14.05; Si 3.05 -2.48 14.10; Si 1.13 1.48 -14.60; Si 1.13 1.48 14.65; Si -2.72 1.48 -14.60; Si -2.72 1.48 14.65; Si 1.13 5.91 -14.05; Si -0.80 2.75 -15.06; Si 1.13 5.91 14.10; Si -0.80 2.75 15.11; Si 3.05 2.75 -15.06; Si 3.05 2.75 15.11; Si 1.13 -5.64 -15.06; Si 1.13 -5.64 15.11; Si -0.80 -6.91 -14.60; Si -0.80 -6.91 14.65; Si 1.13 -0.15 -16.25; Si -0.80 -1.48 -16.25; Si -2.72 -0.15 -16.25; Si 3.05 -1.48 -16.25; Si -4.65 -1.48 -16.25; Si 4.98 -0.15 -16.25"}, "run_times": ["relaxations with the learned potential PET-MAD, which propose the guest's sites, 2 runs (156 to 216 atoms): 183 to 218 s each on 16 vCPUs (AMD EPYC).", "r²SCAN relaxation, 58 runs (156 to 217 atoms): 99 to 487 s each on 8 vCPUs (AMD EPYC).", "drawing starts for a learned potential, 2 runs (156 to 216 atoms): 4 to 7 s each on 4 vCPUs (AMD EPYC).", "relaxations with a learned potential, and not DFT, 2 runs (157 to 217 atoms): 7 to 18 s each on one shared H100.", "r²SCAN single point, with a search for lower electronic states, in the DFT code, 2 runs (216 to 217 atoms): 15 to 22 s each on one H200.", "r²SCAN single point, with a search for lower electronic states, in the DFT code, 13 runs (156 to 157 atoms): 390 to 874 s each on 8 vCPUs (AMD EPYC).", "r²SCAN band edges of the perfect crystal (2 atoms): 3 s on 16 vCPUs (AMD EPYC).", "HSE06 stresses of the perfect crystal, for its lattice, in the DFT code (2 atoms): 7 s on 16 vCPUs (AMD EPYC).", "HSE06 single point, with a search for lower electronic states, in the DFT code, 3 runs (156 to 157 atoms): 20 to 24 s each on one H200.", "HSE06 band edges of the perfect crystal (2 atoms): 5 s on 16 vCPUs (AMD EPYC).", "r²SCAN electronic permittivity of the perfect crystal (2 atoms): 3 s on 16 vCPUs (AMD EPYC).", "DD-PBE0 stresses of the perfect crystal, for its lattice, in the DFT code (2 atoms): 12 s on 16 vCPUs (AMD EPYC).", "DD-PBE0 single point, with a search for lower electronic states, in the DFT code (157 atoms): 27 s on one H100.", "DD-PBE0 single point, with a search for lower electronic states, in the DFT code, 2 runs (156 to 157 atoms): 20 to 23 s each on one H200.", "DD-PBE0 band edges of the perfect crystal (2 atoms): 5 s on 16 vCPUs (AMD EPYC).", "PBEsol stresses of the perfect crystal, for its lattice, in the DFT code (2 atoms): 3 s on 16 vCPUs (AMD EPYC).", "PBEsol single point, with a search for lower electronic states, in the DFT code, 3 runs (156 to 157 atoms): 237 to 313 s each on 8 vCPUs (AMD EPYC).", "PBEsol band edges of the perfect crystal (2 atoms): 4 s on 16 vCPUs (AMD EPYC)."]}